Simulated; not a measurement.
{"formula": "C13H15NO3", "space_group": "P-1", "property": "refractive index and optical absorption", "method": {"name": "r²SCAN+rVV10 by independent particles, moved to HSE06's gap, without excitons, local fields, phonons or spin–orbit coupling", "program": "dft", "known_error": "In our tests on three crystals of molecules or rare-gas atoms the refractive index was 6 to 9% too high, partly because their relaxed cells are denser than the measured ones."}, "notes": ["Local fields, which are strong in a molecule or a molecular ion, would lower the index most along its bonds, and can halve the birefringence, though they hardly changed a carbonate's.", "The onsets rest on HSE06's gap, which is too narrow in such crystals, and leave out excitons, which lower a real edge and so take back much of that error, or reverse it. In our two tests, that gap lay 0.3 and 0.4 eV above the measured edge of absorption.", "Coordinates of k are in the reciprocal axes of the conventional cell.", "The remaining notes are on the crystal's structure and ground state.", "In a crystal of molecules, the gap in r²SCAN+rVV10 was typically 35 to 45% narrower than by G₀W₀ in our tests."], "values": {"refractive_index_at_long_wavelengths": 1.75, "electronic_permittivity": 3.07, "refractive_index_at_589_nm": 1.8, "refractive_index_at_589_nm_by_polarisation": {"at 50° from a": 1.56, "at 50° from c": 1.8, "at 44° from a": 2.01}, "birefringence_at_long_wavelengths": 0.373, "birefringence_at_589_nm": 0.444, "abbe_number": 20, "onset_of_direct_absorption_at_1_per_μm_eV": 4.24, "onset_above_band_gap_eV": 0.05, "onset_of_direct_absorption_at_10_per_μm_eV": 4.3, "direct_absorption_at_589_nm_per_μm": 0, "efficiency_of_an_ideal_solar_cell_0.5_μm_thick_by_direct_absorption_percent": 0.0}, "structure": {"cell": {"a": 5.048, "b": 10.274, "c": 11.39, "alpha": 106.71, "beta": 102.07, "gamma": 93.82}, "sites": [["C", "2i", 0.0159, 0.23, 0.1593], ["C", "2i", 0.0221, 0.3549, 0.2742], ["C", "2i", 0.0432, 0.4921, 0.2524], ["C", "2i", 0.161, 0.4905, 0.856], ["C", "2i", 0.1719, 0.8753, 0.8331], ["C", "2i", 0.19, 0.1681, 0.5229], ["C", "2i", 0.2346, 0.5939, 0.3297], ["C", "2i", 0.227, 0.6791, 0.674], ["C", "2i", 0.3059, 0.8291, 0.7379], ["C", "2i", 0.3499, 0.0478, 0.3484], ["C", "2i", 0.4359, 0.0563, 0.8333], ["C", "2i", 0.4429, 0.7983, 0.1269], ["C", "2i", 0.4747, 0.943, 0.736], ["H", "2i", -0.0223, 0.1295, 0.4737], ["H", "2i", 0.134, 0.558, 0.9451], ["H", "2i", 0.1368, 0.3852, 0.8586], ["H", "2i", 0.2063, 0.3519, 0.3438], ["H", "2i", 0.1759, 0.651, 0.5712], ["H", "2i", 0.1948, 0.0799, 0.9645], ["H", "2i", 0.2082, 0.2738, 0.5821], ["H", "2i", 0.2457, 0.6963, 0.3208], ["H", "2i", 0.2205, 0.7893, 0.1097], ["H", "2i", 0.2645, 0.1031, 0.5795], ["H", "2i", 0.3824, 0.578, 0.4067], ["H", "2i", 0.3716, 0.5177, 0.8516], ["H", "2i", 0.3934, 0.6226, 0.7016], ["H", "2i", 0.4988, 0.2593, 0.958], ["H", "2i", 0.512, 0.7526, 0.2015], ["O", "2i", 0.1588, 0.2273, 0.083], ["O", "2i", 0.2157, 0.9432, 0.345], ["O", "2i", 0.355, 0.1703, 0.4344], ["N", "2i", 0.2549, 0.0136, 0.8908]], "relaxed_in": "r²SCAN+rVV10", "starting_structure": "a measured one from the Crystallography Open Database"}, "ground_state": {"method": "r²SCAN+rVV10", "program": "dft", "energy_above_hull_meV_per_atom": 177, "magnetic_order": "none"}, "notes_on_the_results": {"notes": ["Every transition is moved up by 0.77 eV, which makes the least direct gap 4.19 eV, as in HSE06. That is also its band gap.", "The transition across r²SCAN+rVV10's least direct gap, at the zone-boundary point k = (0.5, 0, 0), is forbidden or nearly so: its Kane energy 2|p|²/m is under 0.01 eV. The first transition at that point whose mean Kane energy is 1 eV or more lies 0.16 eV higher.", "Some polarisation reaches 1 per μm at 4.22 eV, and at 5.08 eV all of them do, a spread of 0.85 eV. The first polarisation lies at 40° from a and the last at 23° from a, 52° apart.", "Up to 11 eV, the mean ε₂, smoothed by 0.1 eV, has peaks of 5.2 at 4.4 eV, 3.1 at 6.1 eV, 1.8 at 6.8 eV and 1.4 at 9.3 eV.", "The remaining notes are on the crystal's structure and ground state.", "Its volume ends 9% smaller than in the measured structure from which it began. The calculation leaves out thermal and zero-point expansion."]}, "run_times": {"this_property": ["HSE06 single point with band energies (64 atoms, 12 k-points, bands at 4 k-points): 22 s on 16 vCPUs (AMD EPYC).", "r²SCAN+rVV10 single point with independent-particle optics (64 atoms, 36 k-points, 18-point k-mesh for the optics, 232 bands, k·p interpolation between the k-points): 66 s on 16 vCPUs (Intel Xeon).", "r²SCAN+rVV10 single point with independent-particle optics (64 atoms, 36 k-points, 1 k-point for the optics, 86 empty bands): 46 s on 16 vCPUs (Intel Xeon).", "Together these used 36 vCPU-minutes."]}}